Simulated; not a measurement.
{"formula": "Co5GaAl2B2", "space_group": "P4/mbm", "property": "Bader charges", "method": {"name": "r²SCAN, with Bader's analysis of the density", "program": "our DFT code", "known_error": "In our tests on over 100 crystals, our DFT code's and VASP's mean charges of an element differed by 0.01 e in the median, and by about 0.3 e at most, in perchlorates, where our DFT code's match a calculation with all the electrons."}, "notes": ["Sites are numbered by element in the order of the structure's list, and are given only where an element's atoms differ by 0.05 e or more.", "A Bader charge is not an oxidation state: in a salt it's usually smaller, and in an alloy it also counts how the atoms share the space.", "Our own script averages the atoms' charges, and gives any maximum of the density on a bond between two like atoms of a non-metal or metalloid to those atoms.", "Electrons between the atoms, as in an electride, count as an atom's unless the density has a maximum there.", "The remaining notes are on the crystal's structure and ground state.", "r²SCAN puts the magnetic metals Cr, Fe and Co too low in energy beside many of their compounds, so one that has been made can seem unstable, most of all where that element is among its competing phases."], "caution": "The crystal's structure or ground state is in some doubt; see the notes after the results.", "values": {"mean_charges_e": {"Co": -0.64, "Ga": 0.19, "Al": 2.09, "B": -0.59}, "charges_of_unlike_sites_e": {"Co1": -0.79, "Co2": -0.6}, "mean_basin_volumes_Å3": {"Co": 12.5, "Ga": 11.4, "Al": 5.2, "B": 8.0}}, "structure": {"cell": {"a": 8.484, "c": 2.789}, "sites": [["Co", "2c", 0, 0.5, 0.5], ["Co", "8j", 0.0721, 0.2172, 0.5], ["Ga", "2a", 0, 0, 0], ["Al", "4g", 0.175, 0.675, 0], ["B", "4g", 0.3762, 0.8762, 0]], "relaxed_in": "r²SCAN", "starting_structure": "a calculated one from the Alexandria database"}, "ground_state": {"method": "r²SCAN", "program": "our DFT code", "energy_above_hull_meV_per_atom": 18, "magnetic_order": "antiferromagnetic"}, "notes_on_the_results": {"notes": ["The remaining notes are on the crystal's structure and ground state.", "DFT often gives a metal weak moments that the real one lacks, so this one's may not be real."]}, "run_times": {"this_property": ["Our DFT code, r²SCAN single point with Bader charges (20 atoms, 450 k-points, spin-polarised): 99 s on 16 vCPUs (AMD EPYC)."]}}